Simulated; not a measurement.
{"formula": "Ni3Pt5", "space_group": "Cmmm", "property": "band gap", "method": {"name": "HSE06, without phonons or spin–orbit coupling", "program": "dft", "known_error": "In our tests HSE06 closed several narrow gaps, of up to 0.3 eV, and an optical one of 0.75 eV. A zero can also be false where the real crystal has a lower symmetry."}, "notes": ["The remaining notes are on the crystal's structure and ground state.", "r²SCAN can give a metal moments that are too large, or that the real one lacks, and can choose the wrong order."], "caution": "The crystal's structure or ground state is in some doubt; see the notes after the results.", "values": {"band_gap_eV": 0.0}, "structure": {"cell": {"a": 7.456, "b": 7.703, "c": 3.83}, "sites": [["Ni", "2a", 0, 0, 0], ["Ni", "4j", 0, 0.2551, 0.5], ["Pt", "2b", 0.5, 0, 0], ["Pt", "4e", 0.25, 0.25, 0], ["Pt", "4h", 0.234, 0, 0.5]], "relaxed_in": "r²SCAN", "starting_structure": "a calculated one from the Alexandria database"}, "ground_state": {"method": "r²SCAN", "program": "dft", "energy_above_hull_meV_per_atom": 29, "band_gap_eV": 0.0, "band_gap_with_spin_orbit_eV": 0.0, "magnetic_order": "ferromagnetic"}, "notes_on_the_results": {"notes": ["Neither spin has a gap at the Fermi level in HSE06.", "The remaining notes are on the crystal's structure and ground state.", "Another structure of this formula, one from Alexandria in space group P4/mmm, lies 27 meV per atom below the crystal."]}, "run_times": {"this_property": ["HSE06 single point with band energies (8 atoms, 128 k-points, bands at 9 k-points, spin-polarised): 5.3 min on 16 vCPUs (AMD EPYC).", "HSE06 single point (8 atoms, 128 k-points, spin-polarised): 8.3 min on 16 vCPUs (AMD EPYC).", "Together these used 3.6 vCPU-hours."]}}